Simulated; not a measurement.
{"property": "capture of carriers at a defect's level", "host": "4H-SiC", "formula": "SiC", "space_group": "P6_3mc", "defect": "Mg on a site of Si next to an interstitial O", "symbol": "Mg_Si–O_i", "level": "(0/-1)", "lies_on": "the quasi-cubic site of Si", "series": ["Capture at the levels of Mg_Si–O_i in 4H-SiC", "Capture at the (0/-1) level of Mg_Si in 4H-SiC, alone and with a neighbouring defect", "Capture at the (0/-1) level of O_i in 4H-SiC, alone and with a neighbouring defect"], "method": "Every value is calculated by DFT, and not measured, in our plane-wave PAW DFT code. Each is under its method's name: the screened hybrid HSE06; DD-r²SCAN, which is r²SCAN with a share of 1/ε∞ = 0.151 of unscreened exact exchange; the middle-range hybrid HISS; or plain r²SCAN, whose gap is too narrow. The cell has 160 sites, on r²SCAN's lattice, with a shifted 2×2×2 k-mesh and smooth cutoffs centred on 510 eV (HSE06 and HISS) and 540 eV (DD-r²SCAN and r²SCAN). Each charge's start came from a search of many sites, shapes and spins in r²SCAN and HSE06, on an earlier build, or from further HSE06 relaxations that bettered it. HSE06 relaxed those starts. To find two states that a downhill path joins, one charge's structure is then given the other charge and relaxed. Each method relaxed both states at those spins, and followed each along the line through the minima, with closed shells kept unpolarised. Lower electronic states were searched for at both minima's structures, and not at the other points. The points take a looser SCF tolerance than the default, which moved a test's energy by under 0.2 meV. Where the carrier leaves its orbital on the defect, the difference of the two curves is extended as a straight line. Levels have Kumagai and Oba's correction (Phys. Rev. B 89, 195205), and count from that method's own band edges. The ions beyond the cell are added, as a second vibration that a point charge displaces, to the relaxation energies, Huang–Rhys factors, light, barriers and cross-sections. Cross-sections follow Alkauskas, Yan and Van de Walle (Phys. Rev. B 90, 075202), on each method's anharmonic curves. All take HSE06's electron–phonon coupling with the bands within 26 meV of the edge, uncorrected for the cell's charge, and a point charge's Sommerfeld factor at HSE06's harmonic mean mass. That analysis is by our own code. There is no spin–orbit coupling, dispersion term, vibrational entropy or narrowing of the gap by vibrations.", "lab_check": {"result": "This kind missed most of the marks that were set before it was compared with measurements. Only its levels passed. The figures are HSE06's, mostly for Si, Ge and GaN, and no gate oxide or silicon nitride was checked.", "levels": "Passed in HSE06 and DD-r²SCAN, and missed in the other two. 55 of 57 were found, and missed by 0.13 eV on average (10% of the gap), and by up to 0.67. DD-r²SCAN's missed by 0.13, HISS's by 0.18 and r²SCAN's by 0.28. Differences within a host missed by 0.14 eV, which is 90% of their mean size, though those over 0.2 eV had the right sign in 93% of pairs. The only three in oxides (Ga₂O₃ and ZnO) were all about 0.4 eV too shallow (34 to 71% of their depth). HSE06's gaps of GaN and AlN are 8% too narrow, and the other hybrids' 5 to 16% too wide. Oxides' gaps may be further off.", "relaxation_energies": "Missed. 20 were too large by 0.17 eV on average (53% of the measured mean), as an offset and not a factor, and the other hybrids' were larger still. In GaN about 0.07 eV of that comes from how the measured ones are defined. Changes within a host were good to 28%, and those over 0.1 eV had the right sign in 96% of pairs. Ten phonon energies were 37% too low, largely as they leave out the ions beyond the cell.", "light": "Missed. All 16 energies were too low, by 0.45 eV on average (17%; DD-r²SCAN's missed by 12% and HISS's by 11%) and by up to 1.3 in ZnO, though changes over 0.2 eV within a host all had the right sign. Ten widths in GaN were within 11% on average, but their order was unreliable.", "cross_sections": "Missed badly. 30 of 44 got a value. The 16 that release under three times their relaxation energy were off by a median factor of 10, and by up to 10⁵. The other 14 were off by a median factor of about 6,000, and by up to 10¹⁰ or more, nearly all too low, as were all 7 at attractive centres.", "barriers": "Missed. The cross-sections' own had a value for only 11, which missed by 0.02 eV on average, or as much as their size. Of the 16 classical barriers on the curves, 8 were under 0.1 eV, and the rest were 0.12 to 2.3 eV. So a high barrier or a small cross-section here doesn't show that the real capture is slow."}, "known_error": "A random sample, of 69 levels of 25 defects, was repeated in HSE06 in a cell about twice as large, at one k-point. In gaps over 2 eV the levels moved by 0.3% of the gap on average, the relaxation energies by 1.5% of their mean and the barriers by 5% of theirs. In narrower gaps those were 1.3%, 7% and 27%, the last mostly in a few cases. Cross-sections typically moved under twofold, but at worst by over 10⁵ (in Ge). By the later, fuller set of those repeats, about one in nine distances between the minima, and one in seven Huang–Rhys factors, moved by 10% or more. Searching 26 crossings in all coordinates changed their barriers by about 20% of their mean, and lowered 5 by over 0.1 eV. In a small cell, VASP's HSE06 repeated 172 sums of the two relaxation energies to 0.3% of their mean in the wider gaps, and to 0.5% in the narrower. In one more it ended in another electronic state, and was 55% higher. A barrier that rests on an extended curve is rough. Searching 61 defects again, with three times the random moves, found a lower state at 7 of their 183 stable charges (4%).", "definitions": "Q is the mass-weighted distance along the straight line from the higher charge's minimum (x = 0) to the lower's (x = 1). A charge's relaxation energy is its energy at the other's structure above its own minimum. Its phonon energy is from the cell's curvature along Q about that minimum, and its Huang–Rhys factor counts the phonons in its relaxation. A barrier on the curves is the least classical energy at which the two states meet, with the carrier at its band's edge. Tunnelling or a crossing off the line can make a real activation energy far lower, and a repulsive centre's field adds to it. Marcus's is (released − λ)²/4λ, for the mean relaxation energy λ, where the two are within twofold. A capture is inverted if it releases more than the final charge's relaxation energy. Light's energies are vertical ones, between the level and that band's edge. They're given where they lie in the gap and both charges keep the carrier on the defect, and don't show that it glows. A width is at half height, for a Gaussian. It takes one vibration along the line for all those in the cell, and so is narrower than they would give wherever soft and stiff ones both take part. A cross-section is for direct capture by many phonons alone, into one final structure, and is the coefficient over √(3kT/m), with the density-of-states mass. It leaves out capture through excited or hydrogen-like states, other vibrations, Auger capture and light, so a real one can be far larger. The carrier is taken to be in its band, though many oxides trap holes by themselves. A host's atom between the sites, with an empty site beside it, has sometimes just swung aside by about 1 Å, with its bonds whole. A small v is a vacancy.", "notes_with_values_in_HSE06_unless_they_name_another_method": ["Some of these results are doubtful; see the notes after them."], "band_gap_eV": {"HSE06": 3.14, "DD-r²SCAN": 3.5, "HISS": 3.68, "r²SCAN": 2.61}, "level_above_valence_band_eV": {"HSE06": 0.96, "DD-r²SCAN": 0.97, "HISS": 1.04, "r²SCAN": 0.65}, "distance_between_the_minima_u½Å": {"HSE06": 0.91, "DD-r²SCAN": 0.87, "HISS": 0.94, "r²SCAN": 0.77}, "longest_move_of_an_atom_Å": {"HSE06": 0.1, "DD-r²SCAN": 0.09, "HISS": 0.1, "r²SCAN": 0.08}, "part_of_each_relaxation_energy_from_ions_beyond_the_cell_eV": 0.09, "states": [{"charge": 0, "net_spin_μB": 0, "structure_in_HSE06": "One O lies 0.76 Å from a 4-fold site of C, with 1 C at 1.29 Å, 1 Si at 1.68 Å and 1 Mg at 2.01 Å. One Mg lies on a 4-fold site of Si, with 1 O at 2.01 Å and 4 C at 2.02 to 2.45 Å. Those two atoms are 2.01 Å apart. Of the host's other atoms, these have drawn apart: Si–C from 1.90 to 2.67 Å.", "relaxation_energy_eV": {"HSE06": 0.39, "DD-r²SCAN": 0.37, "HISS": 0.49, "r²SCAN": 0.28}, "phonon_energy_meV": {"HSE06": 56, "DD-r²SCAN": 57, "HISS": 63, "r²SCAN": 53}, "Huang_Rhys_factor": {"HSE06": 6.0, "DD-r²SCAN": 5.7, "HISS": 7.0, "r²SCAN": 4.4}}, {"charge": -1, "net_spin_μB": 1, "structure_in_HSE06": "One O lies 0.85 Å from a 4-fold site of C, with 1 C at 1.35 Å, 1 Si at 1.63 Å and 1 Mg at 1.95 Å. One Mg lies on a 4-fold site of Si, with 1 O at 1.95 Å and 4 C at 2.05 to 2.33 Å. Those two atoms are 1.95 Å apart. Of the host's other atoms, these have drawn apart: Si–C from 1.90 to 2.63 Å.", "relaxation_energy_eV": {"HSE06": 0.46, "DD-r²SCAN": 0.44, "HISS": 0.57, "r²SCAN": 0.33}, "phonon_energy_meV": {"HSE06": 61, "DD-r²SCAN": 62, "HISS": 68, "r²SCAN": 59}, "Huang_Rhys_factor": {"HSE06": 6.7, "DD-r²SCAN": 6.4, "HISS": 7.9, "r²SCAN": 4.9}}], "electron_capture": {"reaction": "Mg_Si–O_i(0) + e⁻ → Mg_Si–O_i(-1)", "centre": "neutral", "energy_released_eV": {"HSE06": 2.18, "DD-r²SCAN": 2.53, "HISS": 2.65, "r²SCAN": 1.96}, "barrier_rests_on_an_extended_curve_in": "DD-r²SCAN", "Marcus's_barrier_eV": {"HSE06": 1.84, "DD-r²SCAN": "over 2.5", "HISS": 2.11, "r²SCAN": 2.19}, "emitted_light_eV": {"HSE06": 1.73, "DD-r²SCAN": 2.09, "HISS": 2.07, "r²SCAN": 1.62}, "its_width_at_0_K_eV": {"HSE06": 0.44, "DD-r²SCAN": 0.44, "HISS": 0.51, "r²SCAN": 0.38}, "absorbed_light_that_frees_the_carrier_eV": {"HSE06": 2.57, "DD-r²SCAN": 2.9, "HISS": 3.13, "r²SCAN": 2.24}, "doubts_on_the_cross_section": "In HSE06 the capture releases over three times its relaxation energy, where one vibration gives far too little, and other routes usually take over.", "direct_multiphonon_cross_section_at_300_K_cm²": {"HSE06": "under 1e-24", "DD-r²SCAN": "under 1e-24", "HISS": "under 1e-24", "r²SCAN": "under 1e-24"}, "in_HSE06": {"coupling_eV_per_u½Å": 0.0036, "coupling_taken_at": "Mg_Si–O_i(-1)", "Sommerfeld_factor_at_300_K": 1.0}}, "hole_capture": {"reaction": "Mg_Si–O_i(-1) + h⁺ → Mg_Si–O_i(0)", "centre": "attractive", "energy_released_eV": {"HSE06": 0.96, "DD-r²SCAN": 0.97, "HISS": 1.04, "r²SCAN": 0.65}, "Marcus's_barrier_eV": {"HSE06": 0.17, "DD-r²SCAN": 0.19, "HISS": 0.12, "r²SCAN": 0.09}, "emitted_light_eV": {"HSE06": 0.57, "DD-r²SCAN": 0.6, "HISS": 0.55, "r²SCAN": 0.37}, "its_width_at_0_K_eV": {"HSE06": 0.37, "DD-r²SCAN": 0.37, "HISS": 0.42}, "absorbed_light_that_frees_the_carrier_eV": {"HSE06": 1.41, "DD-r²SCAN": 1.41, "HISS": 1.61, "r²SCAN": 0.99}, "doubts_on_the_cross_section": "An attractive centre often captures much faster through its hydrogen-like states.", "direct_multiphonon_cross_section_at_300_K_cm²": {"HSE06": 4.2e-16, "DD-r²SCAN": 2.6e-16, "HISS": 9e-16, "r²SCAN": 2.1e-15}, "its_range_among_the_hybrids_in_decades": 0.5, "in_HSE06": {"coupling_eV_per_u½Å": 0.021, "coupling_taken_at": "Mg_Si–O_i(0)", "Sommerfeld_factor_at_300_K": 13.0, "coefficient_at_300_K_cm³_per_s": 3.8e-09, "cross_section_cm²": {"150 K": 6.7e-16, "450 K": 4e-16}, "its_activation_energy_near_300_K_eV": -0.01}}, "agreement_between_methods": {"the_level_lies": {"in the gap's lower half": "HSE06, DD-r²SCAN, HISS and r²SCAN"}, "the_lower_barrier_on_the_curves_is": {"the hole's": "HSE06, DD-r²SCAN, HISS and r²SCAN"}, "the_electron's_capture_is": {"inverted": "HSE06, DD-r²SCAN, HISS and r²SCAN"}, "the_hole's_capture_is": {"inverted": "HSE06, DD-r²SCAN, HISS and r²SCAN"}, "range_of_λ_among_the_hybrids_as_percent_of_its_mean": 27}, "atoms_in_HSE06": {"orbital_that_takes_the_carrier": "By Löwdin's projections at x = 0.5 and one k-point, which can make like atoms differ, it has 54% on C1 (mostly p), 11% on C4 (mostly p) and 9% on O1 (mostly p), and 4% on the half of the atoms that is furthest from the defect.", "bonds_and_near_distances_that_change_most_Å_from_0_to_-1": ["C1–Mg1 2.446 → 2.331", "O1–Mg1 2.007 → 1.946", "Si1–O1 1.683 → 1.630", "C1–O1 1.293 → 1.346", "Si3–C4 1.885 → 1.838", "Si2–C1 1.851 → 1.813"], "columns": "atom | place at x = 0, in Å from the defect's middle | move to x = 1, in Å | moments at x = 0 and 1, in μB | Bader charges likewise", "nearest_atoms": ["O1 | 0.00 -0.79 -0.61 | 0.00 0.06 -0.06 | 0.00 0.12 | -1.50 -1.52", "Mg1 | 0.00 0.79 0.61 | 0.00 -0.09 0.03 | 0.00 0.03 | 1.64 1.65", "C1 | 0.00 -1.64 0.36 | 0.00 0.03 -0.03 | 0.00 0.49 | -0.54 -0.97", "Si1 | -0.01 -1.16 -2.26 | 0.00 0.00 0.01 | 0.00 0.02 | 2.96 2.97", "C3 | -1.74 1.53 -0.11 | 0.02 -0.01 0.01 | 0.00 0.00 | -2.87 -2.88", "C4 | 0.00 0.45 2.66 | 0.00 0.05 0.04 | 0.00 0.05 | -2.75 -2.86", "Si2 | -1.70 -2.26 0.77 | 0.04 0.01 -0.03 | 0.00 0.05 | 2.87 2.88", "Si3 | 0.00 2.27 3.13 | 0.00 0.00 0.02 | 0.00 0.01 | 2.83 2.85"]}, "curves_in_HSE06": {"columns": "x | Q in u½Å | the cell's energy in eV above its own minimum, of Mg_Si–O_i(0) | of Mg_Si–O_i(-1). Brackets mark a point that the curve leaves out, as one charge's electrons are changing their state there or before it, and a dash one that wasn't obtained.", "points": ["-2.78 | -2.52 | 2.604 | (4.988)", "-2.06 | -1.86 | 1.405 | 3.367", "-1.36 | -1.23 | 0.607 | 2.032", "-0.68 | -0.61 | 0.146 | 1.026", "0.00 | 0.00 | 0.000 | 0.367", "0.25 | 0.23 | 0.019 | 0.206", "0.50 | 0.45 | 0.076 | 0.092", "0.75 | 0.68 | 0.170 | 0.023", "1.00 | 0.91 | 0.298 | 0.000", "1.62 | 1.47 | 0.753 | 0.139", "2.28 | 2.07 | 1.430 | 0.597", "2.97 | 2.69 | (2.291) | 1.391", "3.72 | 3.37 | (3.381) | 2.562"]}, "repeats": {"HSE06_in_96_sites_at_one_k_point": {"level_above_valence_band_eV": 0.95, "distance_u½Å": 0.87, "relaxation_energies_eV": [0.39, 0.45], "barriers_eV": {"electron": 1.4, "hole": 0.3}, "sum_of_that_cell's_own_two_relaxation_energies_at_those_structures_eV": {"HSE06 in our DFT code": 0.629, "HSE06 in VASP 6.6.1, at 600 eV": 0.625}}}, "host_crystal": {"primitive_cell_Å": ["3.0779 0.0000 0.0000", "-1.5390 2.6655 0.0000", "0.0000 0.0000 10.0772"], "supercell_matrix": [[0, 4, 0], [2, -1, -1], [-5, -2, 0]], "nearest_image_Å": 12.3, "means_over_directions_in_r²SCAN": {"optical_permittivity": 6.64, "static_permittivity": 10.0, "mean_longitudinal_optical_phonon_meV": 121}, "masses_of_one_band_and_valley_in_HSE06": {"electron": {"density_of_states": 0.35, "harmonic_mean": 0.34}, "hole": {"density_of_states": 1.6, "harmonic_mean": 0.68}}}, "notes_on_the_results": {"notes_with_values_in_HSE06_unless_they_name_another_method": ["At the other charge's structure Mg_Si–O_i(0) has a lower electronic state than the one whose values are given: by 0.09 eV in DD-r²SCAN (net spin 0 μB) and 0.11 eV in HISS (net spin 0 μB)."]}, "run_times": ["HSE06 relaxation and search for lower electronic states in our DFT code, 3 runs (161 atoms): 30 to 32 s each on one H100.", "HSE06 in our DFT code: both charges' relaxations, the points of both curves, and the searches for lower electronic states, 2 runs (97 to 161 atoms): 110 to 271 s each on one H100.", "HSE06 relaxation of the perfect supercell, and band edges in the primitive cell, in our DFT code (160 atoms): 17 s on one H200.", "HSE06 electron–phonon couplings with the band edges in our DFT code (161 atoms): 144 s on one H100.", "DD-r²SCAN in our DFT code: both charges' relaxations, the points of both curves, and the searches for lower electronic states (161 atoms): 367 s on one H100.", "DD-r²SCAN relaxation of the perfect supercell, and band edges in the primitive cell, in our DFT code (160 atoms): 22 s on one H200.", "HISS in our DFT code: both charges' relaxations, the points of both curves, and the searches for lower electronic states (161 atoms): 292 s on one H100.", "HISS relaxation of the perfect supercell, and band edges in the primitive cell, in our DFT code (160 atoms): 24 s on one H200.", "r²SCAN in our DFT code: both charges' relaxations, the points of both curves, and the searches for lower electronic states (161 atoms): 1,530 s on 32 vCPUs (Intel Xeon 6975P-C).", "r²SCAN relaxation of the perfect supercell, and band edges in the primitive cell, in our DFT code (160 atoms): 27 s on 32 vCPUs (AMD EPYC).", "HSE06 relaxation of the perfect supercell, and band edges in the primitive cell, in our DFT code (96 atoms): 26 s on one H100."]}